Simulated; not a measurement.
{"formula": "FePt", "space_group": "P4/mmm", "property": "dilute substitutional solute", "of": {"solute": "Zn"}, "method": {"name": "r²SCAN supercell, relaxed in a fixed cell and corrected for its strain", "program": "dft", "known_error": "In pure non-magnetic metals, plain r²SCAN missed 22 measured heats of solution by 0.13 eV on average and up to 0.5, 32 changes of volume by 0.6 Å³ and up to 3.8, with transition metals' the worst, and 18 bindings with a vacancy by 0.07 eV and up to 0.2, and all three heats at saturation were 0.3 to 0.7 eV too high; no compound was checked; no magnet was checked in this functional."}, "notes": ["One atom of Zn took the place of one of Fe or Pt in a ferromagnetic supercell of 64 atoms that repeats every 10.7 Å, and the atoms were relaxed in the fixed cell. Each of two unlike sites was calculated.", "No site between the atoms was calculated. Each relaxation kept its starting symmetry, so a lower form with less would have been missed. Zero-point motion and the entropy of vibrations are left out.", "The values leave out spin–orbit coupling.", "The remaining notes are on the crystal's structure and ground state.", "r²SCAN can give a metal moments that are too large, or that the real one lacks, and can choose the wrong order."], "structure": {"cell": {"a": 2.732, "c": 3.726}, "sites": [["Fe", "1a", 0, 0, 0], ["Pt", "1d", 0.5, 0.5, 0.5]], "relaxed_in": "r²SCAN", "starting_structure": "a measured one from the Crystallography Open Database"}, "values": {"replaces": "Fe", "heat_of_solution_from_its_element_eV": -0.86, "chemical_potential_of_the_replaced_atom_for_that_heat_from_its_element_eV": -0.43, "heat_of_solution_at_saturation_eV": 0.15, "change_of_volume_Å3_per_solute_atom": 1.0}, "ground_state": {"method": "r²SCAN", "program": "dft", "energy_above_hull_meV_per_atom": 0, "magnetic_order": "ferromagnetic"}, "notes_on_the_results": {"notes": ["Its heat of solution on Fe is −0.86 eV, counted from hcp Zn (space group P6_3/mmc), so dissolving it gives off heat. That is for the growth of the host that favours the solute most, with a chemical potential, counted from the element at 0 K, of −0.43 eV for Fe, in equilibrium with solid Fe₃Pt₅ from Alexandria. It would be −0.14 eV on Pt, in the growth that favours each. So those differences aren't site preferences. In a growth in which the host is poorest in Fe, the Zn prefers the site of Fe to that of Pt by 1.09 eV. In a growth in which the host is poorest in Pt, the Zn prefers the site of Fe to that of Pt by 0.37 eV. At saturation the heat on Fe is 0.15 eV, with chemical potentials, counted from the elements at 0 K, of −0.65 eV for Zn and −0.07 eV for Fe, in equilibrium with solid PtZn from the Materials Project. The higher that is, the less dissolves.", "Relaxing moves the nearest atoms: 8 Pt by 0.03 Å inwards on average; 4 Fe by 0.11 Å outwards on average. By the cell's stress and the host's bulk modulus, each atom of Zn would swell the crystal by 1.0 Å³, or 7% of a mean atom's volume. The Zn has next to no moment. It changes the crystal's net moment by −3.43 μB."]}, "run_times": {"this_property": ["Choice of a supercell: 3 s on 16 vCPUs (Intel Xeon).", "r²SCAN single point, 3 runs (2 atoms, 6,144 k-points, spin-polarised): 12 to 16 s each on 4 vCPUs (AMD EPYC), summing to 43 s.", "r²SCAN single point, 4 runs (64 atoms, 192 k-points, spin-polarised): 2.6 to 4.3 min each on 16 vCPUs (AMD EPYC), summing to 13 min.", "r²SCAN relaxation in a fixed cell, 4 runs (64 atoms, 16 k-points, spin-polarised): from 64 s (4 steps) to 1.7 min (7 steps) on 16 vCPUs (AMD EPYC), summing to 5.2 min.", "Together these used 5.0 vCPU-hours.", "Its runs, timed or not, include those on the perfect crystal, but not any shared ones behind its elements' energies and its competing phases."]}}